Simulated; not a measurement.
{"formula": "AgAuIn2O4", "space_group": "P-6m2", "property": "orbital make-up of the electronic states", "method": {"name": "r²SCAN, with Löwdin's projections of the states", "program": "our DFT code", "known_error": "In our tests on 61 crystals, our DFT code and VASP agreed within 0.05 eV on a centre and 1 point on a share nine times in ten, but another choice of orbitals often changes a share by 10 to 60% of itself, and typically moves a centre by 0.1 eV, or by 0.3 for an early metal's d and 0.7 for a metal's p."}, "notes": ["Our DFT code projects the states on free atoms' orbitals, made orthogonal by Löwdin's method, and our own script averages over energy, so counts and shares are approximate.", "A shell's centre is the mean energy of the middle 80% of its filled states, over all its element's atoms, and its marks are the means around their 10% and 90% points. Its count includes its share of the bonds, so a formally empty shell has one too.", "What a shell has below the lowest energy that is counted, as in the 2s bands of N, O and F, is left out, so its count can be short.", "Energies are from the Fermi level, and states are counted down to −12 eV, or −17 for In 5s. A shell may have gaps between its marks, so its centre is a mean and needn't be a level. Weight in a distant band can pull a mark far out, and the centre too.", "Densities of states are of both spins, and are converged to about 5%, except beside narrow peaks and in dips. Those at the Fermi level are averaged over about 0.1 eV, so beside a steep edge they take in its tail.", "The rest of the states lies in shells that aren't named, such as most elements' outer s, or in no orbital, as between the atoms. Most metals' empty p shells aren't projected on, so their neighbours' counts and shares take in part of that weight.", "These states are calculated without spin–orbit coupling, which would split Au 5d and In 5p.", "The remaining notes are on the crystal's structure and ground state.", "r²SCAN puts Cu's and Ag's filled d levels too high, so such a compound's gap is typically 0.8 to 1.5 eV too narrow, and can close."], "values": {"filled_shells": {"Ag 4d": {"electrons_per_atom": 9.7, "centre_eV": -3.74, "lower_mark_eV": -5.3, "upper_mark_eV": -2.2}, "Au 5d": {"electrons_per_atom": 9.5, "centre_eV": -2.62, "lower_mark_eV": -5.0, "upper_mark_eV": -1.1}, "In 5s": {"electrons_per_atom": 0.5, "centre_eV": -6.59, "lower_mark_eV": -7.3, "upper_mark_eV": -3.8}, "In 5p": {"electrons_per_atom": 0.7, "centre_eV": -4.88, "lower_mark_eV": -6.6, "upper_mark_eV": -2.6}, "O 2p": {"electrons_per_atom": 4.9, "centre_eV": -4.28, "lower_mark_eV": -6.8, "upper_mark_eV": -1.9}}, "states_at_the_fermi_level_per_eV_per_atom": 0.024, "mean_states_per_eV_per_atom_in_ranges_from_the_fermi_level": {"−1.5 to 0 eV": 0.31, "−0.3 to 0 eV": 0.21, "0 to 0.3 eV": 0.01, "0 to 1.5 eV": 0.034}, "shares_at_the_fermi_level_percent": {"Au 5d": 58, "O 2p": 17, "In 5s": 2, "Ag 4d": 1, "the rest": 22}, "states_at_the_fermi_level_per_eV_per_atom_of_its_element": {"Ag 4d": 0.002, "Au 5d": 0.11, "In 5s": 0.002, "In 5p": 0.0, "O 2p": 0.008}}, "structure": {"cell": {"a": 3.301, "c": 12.506}, "sites": [["Ag", "1a", 0, 0, 0], ["Au", "1d", "1/3", "2/3", 0.5], ["In", "2i", "2/3", "1/3", 0.2519], ["O", "2g", 0, 0, 0.1667], ["O", "2h", "1/3", "2/3", 0.336]], "relaxed_in": "r²SCAN", "starting_structure": "a calculated one from the Open Quantum Materials Database"}, "ground_state": {"method": "r²SCAN", "program": "our DFT code", "energy_above_hull_meV_per_atom": 19, "magnetic_order": "none"}, "notes_on_the_results": {"notes": ["Within 1.5 eV of the Fermi level the density of states, per eV and atom and averaged over about 0.1 eV, is highest (1.03) at −1.25 eV. Within 1.5 eV of the Fermi level it is lowest (0.009) at +0.10 eV.", "The remaining notes are on the crystal's structure and ground state.", "Spin–orbit coupling takes the ground state's density of states at the Fermi level from 0.02 to 0.11 per eV per atom."]}, "run_times": {"this_property": ["Our DFT code, r²SCAN single point with density of states (8 atoms, 432 k-points, 3,174-point k-mesh for the density of states): 48 s on 4 vCPUs (AMD EPYC)."]}}